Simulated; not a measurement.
{"step": "HCHO* → HCO* + H*", "face": "β-Mo₂N(001)", "about": "Part of a network of reactions for the thermal atomic layer deposition of Mo2N on itself. The slab was cut from the crystal at rev-vdW-DF2's lattice (a = 4.244, c = 7.987 Å), and is 10.3 Å thick, with its lowest 67% of atoms held and Mo and N outermost. In rev-vdW-DF2 it had the lowest surface energy of 12 endings with the film's own formula, of 8 low-index faces that aren't polar, each in its smallest cell. In rev-vdW-DF2's tests of this slab with Cl, CO and an adatom, a finer k-mesh than the energies' moved an energy of adsorption by up to 0.03 eV (1.3%), a wider cell (where the site was the same) by 0.01 eV (0.4%), and more held layers by 0.01 eV (0.6%), where the percentages are of those energies' mean size. In rev-vdW-DF2 3.5% of the bulk crystal's phonon modes are imaginary, down to 125i cm⁻¹, so it may distort, though this slab didn't. By that functional's static energies this ending would take up more N wherever the film is stable, so a lone fragment here binds to a face that would probably be partly covered. Vibrations are taken on a rigid slab, so by the reduced mass the stretch of a bond to one of its N, other than H's, can be a quarter or more too low. The film is taken to be this form of the crystal, though it may grow in another, or be amorphous.", "method": "Plane-wave PAW DFT in our DFT code. rev-vdW-DF2 made the structures and vibrations, from starts that learned potentials proposed, and r²SCAN+rVV10, optB88-vdW and RPBE are single points on those structures. optB88-vdW is close kin to rev-vdW-DF2, so their agreement shows little, and RPBE has no dispersion, so it binds large fragments too weakly. A star marks what is adsorbed. Each fragment is alone in its cell on a clean face, where a film that grows is crowded and rough. Energies are electronic, with no zero-point energy unless they say so. The slab is Mo72N36, with its lowest 72 atoms held, in a cell of 1.08 nm² by 25 Å, with a dipole correction. Its k-mesh is 2×2 shifted for structures and 3×3 shifted for energies, which are extrapolated from a Gaussian smearing of 0.2 eV. Each energy had a search for lower electronic states. rev-vdW-DF2's also tested for a magnet, and the other methods have spin only where it found one. Wavenumbers are with the slab held still, so by the reduced mass the stretch of a bond to one of its atoms is too low, by up to about half where that atom is much the lighter. Reactants and products are each at their lowest found, and apart, from runs that aren't among those timed here. Free molecules and solids were relaxed in rev-vdW-DF2 too, in cells and meshes of their own, and each method has one cutoff for them and the slab. Atoms count as bonded within 1.22 times the sum of their covalent radii plus 0.1 Å, and hollows of different stacking aren't told apart.", "search": "The learned potential PET-MAD began 18 scans and 40 guesses with the bonds half made, and refined the lowest, which it also tried at 24 other places. Another learned potential climbed from 32 copies of the lowest tops. DFT tried 2 of the lowest paths, and a lower one may exist. Moves between sites and conformers are taken to be faster than the step. One calculator jumped between all these structures, which is the likely cause of any warning on its trajectory's energy.", "known_errors": ["Against 15 barriers of small molecules on Ru, Rh, Ir and NiAl, derived from measurements (three are those of functionals that match molecular beams, one of them RPBE), the mean absolute error was 0.41 eV (46% of the mean size) in rev-vdW-DF2, 0.50 (55%) in r²SCAN+rVV10, 0.35 (39%) in optB88-vdW and 0.16 (18%) in RPBE. On average rev-vdW-DF2 put the 7 from the gas 0.56 eV (77%) too low, the 5 splittings on the surface 0.29 eV (31%) too low and the 3 recombinations 0.28 eV (22%) too high. In rev-vdW-DF2, 29 differences between them of over 0.2 eV (0.87 on average) were 58% off, and 86% had the right sign. So rev-vdW-DF2 missed our pass mark (0.2 eV and 25%, with differences under 50% off and 85% right in sign). RPBE met it. Trends between faces are barely tested. No measured case had a halogen, a precursor or a large ligand, or was on Mo or a silicide.", "A random 162 steps were searched again on PET-MAD alone, about three times as hard and from another seed. In rev-vdW-DF2 its top was over 0.1 eV lower (about 14% of a typical barrier) in 24, and that much higher in 11. Only 10 of the lower ones were converged saddles that lead to the products, and those were at most 0.5 eV lower.", "As a test of the program alone, VASP made r²SCAN+rVV10 single points on the same structures for 1099 steps of smaller fragments without spin. Its barriers differed from our DFT code's by a mean 0.004 eV (0.6% of their mean size), and by at most 0.03."], "outcome": "The top is a saddle that was converged on DFT's forces, with a negative curvature along its mode. DFT relaxations from its two sides gave the structures before and after it. Those could stop at 0.05 eV/Å, so either may be a shelf and no true minimum.", "top_above_the_reactants_eV": {"rev-vdW-DF2": 0.4, "r²SCAN+rVV10": 0.42, "optB88-vdW": 0.42, "RPBE": 0.41, "range": "0.02 eV, 5% of their mean size (0.02 eV without RPBE)"}, "top_above_the_free_molecule_eV": {"rev-vdW-DF2": -1.92, "r²SCAN+rVV10": -2.12, "optB88-vdW": -1.85, "RPBE": -0.95, "range": "1.17 eV, 68% of their mean size (0.27 eV without RPBE)", "signs": "agree"}, "reaction_energy_eV": {"rev-vdW-DF2": -0.09, "r²SCAN+rVV10": -0.04, "optB88-vdW": -0.03, "RPBE": -0.02, "range": "0.07 eV, of values near zero (0.06 eV without RPBE)", "signs": "too near zero to tell"}, "rates": {"about": "By transition-state theory, at kT/h over the highest in free energy of the top and the two sides, with no tunnelling, diffusion or count of equivalent paths. Where two fragments meet, a constant is per site, and is to be multiplied by both coverages. The adsorbate's atoms vibrate harmonically on a rigid slab, with imaginary modes and those under 50 cm⁻¹ raised to that, which understates the entropy of what is loosely bound.", "°C": [200, 300, 400], "forward": {"rev-vdW-DF2_zero_point_change_to_the_top_eV": -0.11, "rev-vdW-DF2_prefactor_over_the_top_at_300_°C_per_s": "8.1e+12", "log10_rate_constant_per_s": {"rev-vdW-DF2": [9.8, 10.4, 10.8], "r²SCAN+rVV10": [9.6, 10.2, 10.7], "optB88-vdW": [9.5, 10.1, 10.6], "RPBE": [9.6, 10.2, 10.7], "range": [0.3, 0.3, 0.2], "range_without_RPBE": [0.3, 0.3, 0.2]}}, "backward": {"rev-vdW-DF2_zero_point_change_to_the_top_eV": 0.06, "rev-vdW-DF2_prefactor_over_the_top_at_300_°C_per_s": "6.3e+12", "log10_rate_constant_per_s": {"rev-vdW-DF2": [7.0, 8.0, 8.7], "r²SCAN+rVV10": [7.3, 8.2, 8.9], "optB88-vdW": [7.3, 8.3, 9.0], "RPBE": [7.6, 8.5, 9.1], "range": [0.6, 0.5, 0.4], "range_without_RPBE": [0.3, 0.3, 0.3]}}, "from_the_gas": {"about": "Of an ideal gas that is trapped at every collision, and then either leaves or takes this step, on 15 sites a nm².", "collisions_per_site_and_s_at_10_Pa": [15000.0, 13000.0, 12000.0], "log10_chance_per_collision": {"rev-vdW-DF2": [0.0, 0.0, 0.0], "r²SCAN+rVV10": [0.0, 0.0, 0.0], "optB88-vdW": [0.0, 0.0, 0.0], "RPBE": [0.0, 0.0, 0.0], "range": [0.0, 0.0, 0.0], "range_without_RPBE": [0.0, 0.0, 0.0]}}}, "in_rev-vdW-DF2": {"apart": {"HCHO*": "C to 2 Mo; H to 1 Mo; O to 2 Mo", "HCO*": "C to 2 Mo; O to 2 Mo", "H*": "H to 4 Mo"}, "along_the_path": {"before": {"eV_against_the_top_on_the_structures_mesh": -0.4, "parting_C1–H3_Å": 1.16, "bonded": "C to 2 Mo; H to 1 Mo; O to 2 Mo"}, "top": {"eV_against_the_top_on_the_structures_mesh": 0.0, "parting_C1–H3_Å": 1.72, "bonded": "C to 2 Mo; H to 1 Mo; O to 2 Mo"}, "after": {"eV_against_the_top_on_the_structures_mesh": -0.49, "parting_C1–H3_Å": 3.87, "bonded": "C to 2 Mo; H to 4 Mo; O to 2 Mo"}}, "at_the_top": {"bonds_to_the_slab_Å": {"C1–Mo(s)": [2.17, 2.31], "H3–Mo(s)": [1.75], "O4–Mo(s)": [2.14, 2.21]}, "own_bonds_Å": {"C1–H2": 1.11, "C1–O4": 1.39}, "bader_charge_e": -1.12, "bader_charges_e": {"C1": 0.11, "H2": 0.04, "H3": -0.19, "O4": -1.08}, "work_function_eV": {"clean": 4.15, "with_it": 4.23}, "d_band_centre_of_the_bonded_atoms_when_clean_eV": -0.3, "largest_move_of_a_slab_atom_Å": 0.13, "wavenumbers_cm-1": "695i 242 298 358 402 439 696 873 999 1206 1726 2855", "structure_Å": "C1 0.00 0.00 1.22; H2 -0.41 0.25 2.22; H3 -0.86 -1.46 1.47; O4 1.38 -0.11 1.27; Mo(s) -0.92 -1.51 -0.27; Mo(s) -0.89 1.34 -0.23; Mo(s) 1.99 1.33 -0.29; Mo(s) 1.98 -1.50 -0.24"}}, "notes": ["No barrier was sought between the gas and its adsorbed state."], "run_times": ["a search for a fragment's poses with the learned potential PET-MAD (112 atoms): 274 s on 16 vCPUs (Intel Xeon).", "a search for a step's saddles with the learned potential PET-MAD (112 atoms): 2,155 s on 16 vCPUs (Intel Xeon).", "rev-vdW-DF2 search for a saddle and its ends in our DFT code, with the learned potential PET-MAD choosing the steps (112 atoms): 952 s on 16 vCPUs (AMD EPYC).", "rev-vdW-DF2 relaxation of a slab in our DFT code (108 atoms): 56 s on 16 vCPUs (AMD EPYC).", "rev-vdW-DF2 single point on a slab in our DFT code, with a search for lower electronic states, 3 runs (108 to 112 atoms): 35 to 506 s each on 16 vCPUs (AMD EPYC, Intel Xeon).", "r²SCAN+rVV10 single point on a slab in our DFT code, with a search for lower electronic states, 2 runs (108 to 112 atoms): 175 to 332 s each on 16 vCPUs (AMD EPYC, Intel Xeon).", "optB88-vdW single point on a slab in our DFT code, with a search for lower electronic states, 2 runs (108 to 112 atoms): 247 to 275 s each on 16 vCPUs (Intel Xeon).", "RPBE single point on a slab in our DFT code, with a search for lower electronic states, 2 runs (108 to 112 atoms): 68 to 180 s each on 16 vCPUs (AMD EPYC, Intel Xeon).", "searches for saddles and their ends with a learned potential, and not DFT (112 atoms): 23 s on one shared H100.", "rev-vdW-DF2 force constants of an adsorbate by finite differences in our DFT code (112 atoms): 584 s on 16 vCPUs (Intel Xeon)."]}